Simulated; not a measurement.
{"formula": "KTlZrBr6", "space_group": "P-31c", "property": "electric field gradients and quadrupole couplings", "method": {"name": "r²SCAN+rVV10", "program": "dft", "known_error": "In our tests on 74 crystals, 83 quadrupole couplings of various elements lay typically 10% from the measured ones, and within 25% four times in five, though small ones can be far off."}, "notes": ["The gradients are for atoms at rest. Vzz is the tensor's principal value of largest size. A coupling is the size of eQVzz/h, for the isotope's tabulated quadrupole moment Q (Stone, IAEA, INDC(NDS)-0833, 2021).", "Spin–orbit coupling is left out, which can move the gradients at and beside Tl. In our tests it moved some heavy elements' by next to nothing, and Bi's in Bi₂Se₃ by over half.", "We haven't compared a gradient at Tl with measurement, so the known error doesn't cover it.", "The remaining notes are on the crystal's structure and ground state.", "The gap of a halide in r²SCAN+rVV10 is typically 25 to 35% too narrow, by our tests."], "values": {"sites": {"K": {"Vzz_1e21_V_per_m2": 0.73, "asymmetry": 0.0, "isotope": "39K", "quadrupole_coupling_size_MHz": 1.06, "highest_NQR_line_MHz": 0.532}, "Tl": {"Vzz_1e21_V_per_m2": 5.71, "asymmetry": 0.0}, "Zr": {"Vzz_1e21_V_per_m2": 0.112, "asymmetry": 0.0, "isotope": "91Zr", "quadrupole_coupling_size_MHz": 0.475, "highest_NQR_line_MHz": 0.142}, "Br": {"Vzz_1e21_V_per_m2": 12.8, "asymmetry": 0.72, "Vzz_axis": "towards a neighbouring Zr", "isotope": "79Br", "quadrupole_coupling_size_MHz": 95.6, "highest_NQR_line_MHz": 51.8}}}, "structure": {"cell": {"a": 7.843, "c": 12.191}, "sites": [["K", "2b", 0, 0, 0], ["Tl", "2c", "1/3", "2/3", 0.25], ["Zr", "2d", "2/3", "1/3", 0.25], ["Br", "12i", 0.0605, 0.3914, 0.6251]], "relaxed_in": "r²SCAN+rVV10", "starting_structure": "a calculated one from the Alexandria database"}, "ground_state": {"method": "r²SCAN+rVV10", "program": "dft", "energy_above_hull_meV_per_atom": 59, "magnetic_order": "none"}, "notes_on_the_results": {"notes": ["By Löwdin's projections, Br's p orbital along the axis of Vzz holds 1.73 electrons, and the two across it 1.85 each on average. These counts move charge from anions to cations, so they compare only between sites with like neighbours, and to about 0.03 electron. In our tests an imbalance of under 0.2 electron followed the gradient poorly."]}, "run_times": {"this_property": ["r²SCAN+rVV10 single point with electric field gradients (18 atoms, 75 k-points): 15 s on 16 vCPUs (Intel Xeon).", "r²SCAN+rVV10 single point (18 atoms, 75 k-points): 16 s on 16 vCPUs (Intel Xeon).", "Together these used 8.3 vCPU-minutes."]}}